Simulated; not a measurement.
{"formula": "La5ScMg4", "space_group": "P4/mmm", "property": "magnetic moments under pressure", "method": {"name": "r²SCAN, from cells of slightly less and more volume with the shape and atoms relaxed, at 0 K", "program": "dft", "known_error": "In our tests of r²SCAN on three strongly magnetic metals, the net moment's fall with pressure was within 12% of the measured one in two of them, but three times too small in YFe₂, and in 29 crystals whose d ln m/d ln V was 1 or more, another meta-GGA found no magnetic order in half, and typically differed by a factor of two in the rest."}, "caution": "The crystal's structure or ground state is in some doubt; see the notes after the results.", "values": {"log_moment_slope_with_log_volume": 3.79, "hydrostatic_bulk_modulus_GPa": 34.2}, "structure": {"cell": {"a": 3.951, "c": 20.218}, "sites": [["La", "1a", 0, 0, 0], ["La", "2g", 0, 0, 0.1997], ["La", "2g", 0, 0, 0.3981], ["Sc", "1d", 0.5, 0.5, 0.5], ["Mg", "2h", 0.5, 0.5, 0.0993], ["Mg", "2h", 0.5, 0.5, 0.3004]], "relaxed_in": "r²SCAN", "starting_structure": "a calculated one from the Alexandria database"}, "ground_state": {"method": "r²SCAN", "program": "dft", "energy_above_hull_meV_per_atom": 26, "magnetic_order": "ferrimagnetic", "kind_of_order_is_decided_in_this_method": false}, "notes_on_the_results": {"notes": ["With 2% less and more volume (steps of 0.02 in ln V), and the shape and atoms relaxed, in the same magnetic order, the pressure changes by +0.71 and −0.66 GPa, which is a bulk modulus of 34.2 GPa. Each 1% of volume changes a by 0.31% and c by 0.38%.", "The integral of the spin density's size, which is 0.12 μB per atom, changes by −8.17% when squeezed and by +6.99% when stretched, so d ln m/d ln V is 3.79. The net moment changes by −0.023 and +0.019 μB per formula unit.", "The remaining notes are on the crystal's structure and ground state.", "The magnetic order is undecided, since the lowest states are too close to rank with confidence. DFT often gives a metal weak moments that the real one lacks, so this one's may not be real."]}, "run_times": {"this_property": ["r²SCAN relaxation in a fixed cell, 5 runs (10 atoms, 324 k-points, spin-polarised): from 27 s to 2.8 min (both of those: 3 steps) on 16 vCPUs, summing to 6.1 min."]}}